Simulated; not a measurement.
{"material": "amorphous SiO₂/largely crystalline HfO₂ with an oxide layer of 50% Be and 50% Sn", "family": "dipole layers between amorphous silica and largely crystalline hafnia", "design": {"dopant": "Sn", "codopant": "Be", "share": 50}, "added_cations_1e14_per_cm2": {"Be": 3.63, "Sn": 3.63}, "method": "Learned potentials made this structure. NEP89 quenched the two films, and PET-MAD relaxed them, and then, with every mass set to 25 u, melted the middle of the stack at 5000 K, held it at 3200 K for 4.5 ps, cooled it to 1400 K in 9 ps and then to 100 K, and relaxed it. r²SCAN at 500 eV (PAW, Γ point, dipole correction) then relaxed it for up to 12 steps, towards 0.12 eV/Å. Atoms tagged 0 stayed where the potentials put them, and those tagged 2 moved as one body. The undoped stacks' and crystalline oxides' values were calculated beforehand in the DFT code, with the same PAW files. A threshold shift is the vacuum step of a blank, which is the same stack with a layer of HfO₂, less this stack's.", "check_against_measurements": "This method missed its check: for six elements, differences between mean shifts were 0.32 V off, where 0.25 was allowed and predicting no change gives 0.44. That supports a large change's direction, and not its size. The other quantities are unchecked. No measured shift was compared for Be. No measured shift was compared for Sn.", "limits": "There is no silicon channel, gate metal or fixed charge, and the layer was put at the interface by hand. The potentials have no explicit long-range electrostatics. PET-MAD's energies favour large dipoles more than r²SCAN's do, so it probably exaggerates differences between layers. The slab's free faces can set its gap. The melt's height is fixed by an assumed volume for each oxide, which the added thickness mostly repeats.", "note": "This is one small glass. Its step scatters from glass to glass by 0.6 to 1.2 V, depending on the layer, so only the mean of many is a prediction. A state's shares are as the DFT code divides it among the atoms, and another division would give other shares.", "zero_of_the_shifts": "The blank only adds HfO₂ to HfO₂, which should shift nothing, yet its vacuum step lies 0.26 ± 0.05 V from that of the stack with no layer, for an unknown cause. So the zero of these shifts is unsure by about that much, and those from the blank were mostly more negative than the measured ones.", "threshold_shift_of_all_cells_V": {"mean": -0.002, "standard_error": 0.074, "cells": 120, "mean_from_the_stack_with_no_layer": 0.257}, "r2SCAN": {"vacuum_step_hafnia_less_silica_eV": -0.233, "slab_gap_eV": 1.176, "highest_filled_state_shares": {"O": 0.95, "Si": 0.0, "Hf": 0.05, "Sn": 0.0, "Be": 0.0}, "lowest_empty_state_shares": {"O": 0.53, "Si": 0.02, "Hf": 0.01, "Sn": 0.42, "Be": 0.01}, "threshold_shift_V": -0.718, "largest_force_left_eV_per_angstrom": 2.806, "dopants": {"Be": {"effective_coordination_number": 3.26, "oxygen_bond_angstrom": 1.604, "share_of_its_oxygens_on_Si": 0.36, "share_of_its_oxygens_on_Hf": 0.64}, "Sn": {"effective_coordination_number": 5.2, "oxygen_bond_angstrom": 2.074, "share_of_its_oxygens_on_Si": 0.47, "share_of_its_oxygens_on_Hf": 0.47}}, "Si_O_Si_bridges": 42, "oxygens_on_one_Si": 12, "O_O_bonds": 0}, "structure_from_the_learned_potentials": {"cell_angstrom": [10.5, 10.5, 28.0], "elements": "O O O O Si O O Si O O O Si O O Si O O Si O O O O O O O O O O Si O Si O Si O O Si O Si O O O O Si O Si O O Si O O Si Si Si O O Si O O O O O Si Si O Si Si O Si Si Si O O O O O O O O O O Hf Hf Hf Hf Hf O Hf O O Hf Hf O O O O O O O O Hf O O O Hf Hf O Hf O O Hf Hf O Hf O O Hf O O O O O O Hf O O Hf Hf Hf O O Hf Hf Hf O Hf O O O O O O O O O O Sn Be Be Be Sn O O O O O Be O O O O O O Sn Sn", "tags": "01000010101100001000110010110110011101110110101010101000111111100011011021212121222121112212122222112212122111122221211112211211211122221111122111111111111111111111", "positions_angstrom": [[1.927, 1.31, 7.449], [9.371, 3.22, 14.938], [3.949, 4.829, 5.678], [0.362, 1.265, 5.328], [1.901, 1.433, 5.816], [4.692, 8.739, 5.194], [6.122, 7.281, 11.563], [2.369, 4.428, 5.808], [1.933, 2.401, 12.088], [0.579, 6.617, 7.252], [0.854, 6.148, 11.661], [5.685, 5.717, 11.452], [9.398, 4.539, 7.029], [5.057, 4.369, 7.879], [8.849, 8.543, 5.874], [2.846, 0.21, 5.302], [0.214, 9.197, 11.886], [0.757, 1.27, 8.566], [10.086, 7.746, 5.153], [2.122, 8.178, 5.673], [10.132, 1.151, 11.296], [8.345, 5.532, 14.205], [7.41, 8.107, 5.241], [7.438, 3.297, 8.254], [5.229, 2.535, 9.746], [5.612, 6.641, 6.488], [4.645, 7.98, 9.362], [2.251, 6.953, 9.627], [5.364, 5.053, 6.448], [10.023, 3.446, 12.293], [6.724, 5.84, 14.245], [6.166, 9.104, 7.312], [8.04, 3.655, 6.777], [6.54, 7.436, 14.218], [0.187, 5.189, 9.357], [8.992, 8.434, 9.026], [9.86, 1.13, 7.761], [10.437, 10.177, 10.674], [4.106, 0.581, 11.406], [0.768, 2.588, 9.591], [2.357, 2.89, 5.255], [9.169, 9.905, 9.665], [7.608, 7.843, 11.343], [6.804, 4.389, 5.967], [0.597, 2.448, 11.229], [1.598, 4.3, 7.264], [3.29, 8.407, 11.632], [5.981, 8.136, 6.004], [8.396, 1.437, 13.128], [1.528, 5.65, 5.053], [5.265, 1.061, 10.44], [9.491, 1.085, 6.174], [6.038, 3.748, 9.053], [8.904, 10.156, 5.722], [3.611, 9.394, 7.5], [0.962, 7.053, 5.735], [6.02, 5.114, 12.927], [10.294, 7.698, 9.61], [7.634, 7.929, 9.711], [1.097, 0.001, 9.541], [6.356, 4.824, 10.247], [7.367, 0.348, 12.528], [3.593, 7.349, 10.438], [8.875, 8.168, 7.448], [4.966, 9.235, 8.391], [0.256, 5.11, 7.767], [4.12, 5.927, 11.067], [9.59, 2.372, 13.622], [3.306, 9.262, 5.901], [0.771, 6.531, 10.109], [5.386, 0.038, 9.198], [8.444, 2.309, 5.954], [2.521, 6.452, 22.884], [2.504, 0.15, 19.387], [2.517, 1.203, 22.887], [1.281, 9.081, 14.32], [6.019, 8.892, 22.943], [7.658, 10.328, 17.692], [4.266, 1.242, 20.933], [0.416, 7.455, 17.023], [9.52, 5.081, 21.413], [4.269, 2.496, 22.517], [0.77, 7.744, 22.515], [9.731, 3.474, 16.938], [7.768, 7.745, 22.515], [7.713, 2.925, 17.153], [0.558, 6.234, 18.659], [9.626, 0.01, 19.32], [7.768, 1.245, 20.932], [0.769, 2.494, 22.516], [0.813, 1.228, 18.7], [2.52, 8.893, 22.947], [4.134, 0.325, 17.124], [0.771, 3.966, 21.127], [0.765, 1.244, 20.931], [2.52, 3.644, 22.945], [9.518, 6.449, 22.885], [7.766, 6.495, 20.93], [6.301, 7.586, 18.625], [4.642, 0.471, 15.12], [6.017, 6.452, 22.885], [9.519, 3.64, 22.938], [2.494, 5.513, 19.269], [2.522, 10.331, 21.418], [9.472, 9.241, 17.682], [6.019, 1.203, 22.887], [6.019, 5.081, 21.414], [2.675, 1.125, 14.71], [9.504, 5.162, 19.388], [7.902, 6.366, 18.666], [4.034, 1.405, 18.851], [7.769, 9.218, 21.127], [6.019, 10.332, 21.417], [9.52, 8.889, 22.938], [6.02, 3.643, 22.942], [7.67, 1.509, 18.715], [4.267, 6.493, 20.928], [0.593, 1.942, 16.723], [5.754, 0.021, 19.354], [2.484, 2.676, 18.636], [9.352, 8.064, 14.056], [4.269, 3.966, 21.128], [4.269, 7.743, 22.515], [5.836, 9.404, 15.922], [8.924, 5.44, 17.026], [7.77, 2.496, 22.516], [5.454, 9.207, 17.839], [5.789, 3.616, 16.771], [4.269, 9.216, 21.128], [0.967, 4.603, 17.507], [0.865, 0.234, 15.522], [4.439, 6.234, 18.744], [9.521, 10.331, 21.415], [0.773, 9.217, 21.128], [2.52, 5.081, 21.415], [7.769, 3.968, 21.126], [8.628, 6.656, 11.692], [6.192, 5.182, 19.224], [5.753, 2.445, 18.552], [9.386, 7.69, 19.021], [4.0, 9.649, 13.673], [9.519, 1.199, 22.888], [0.768, 6.492, 20.93], [4.05, 4.621, 17.502], [0.839, 10.068, 17.441], [9.852, 5.587, 12.81], [0.069, 8.815, 13.361], [2.484, 4.195, 18.064], [3.823, 9.799, 12.151], [2.99, 7.826, 13.903], [9.38, 10.106, 15.653], [3.902, 7.917, 17.916], [6.651, 1.064, 11.297], [0.397, 1.448, 13.876], [6.557, 10.49, 13.89], [1.923, 1.754, 13.488], [6.185, 5.185, 15.615], [7.827, 9.324, 12.051], [8.229, 7.86, 16.57], [5.27, 2.319, 15.449], [0.478, 5.772, 14.423], [9.568, 2.432, 18.729], [7.608, 8.99, 14.947], [9.687, 6.694, 15.605]]}, "structure_after_r2SCAN": {"cell_angstrom": [10.5, 10.5, 28.0], "elements": "O O O O Si O O Si O O O Si O O Si O O Si O O O O O O O O O O Si O Si O Si O O Si O Si O O O O Si O Si O O Si O O Si Si Si O O Si O O O O O Si Si O Si Si O Si Si Si O O O O O O O O O O Hf Hf Hf Hf Hf O Hf O O Hf Hf O O O O O O O O Hf O O O Hf Hf O Hf O O Hf Hf O Hf O O Hf O O O O O O Hf O O Hf Hf Hf O O Hf Hf Hf O Hf O O O O O O O O O O Sn Be Be Be Sn O O O O O Be O O O O O O Sn Sn", "tags": "01000010101100001000110010110110011101110110101010101000111111100011011021212121222121112212122222112212122111122221211112211211211122221111122111111111111111111111", "positions_angstrom": [[1.927, 1.31, 7.449], [9.357, 3.252, 14.885], [3.949, 4.829, 5.678], [0.362, 1.265, 5.328], [1.901, 1.433, 5.816], [4.692, 8.739, 5.194], [6.181, 7.237, 11.552], [2.369, 4.428, 5.808], [1.909, 2.466, 11.98], [0.579, 6.617, 7.252], [0.997, 6.426, 11.578], [5.7, 5.684, 11.412], [9.398, 4.539, 7.029], [5.057, 4.369, 7.879], [8.849, 8.543, 5.874], [2.846, 0.21, 5.302], [0.265, 9.264, 12.048], [0.757, 1.27, 8.566], [10.086, 7.746, 5.153], [2.122, 8.178, 5.673], [10.089, 1.174, 11.304], [8.387, 5.435, 14.018], [7.41, 8.107, 5.241], [7.438, 3.297, 8.254], [5.214, 2.495, 9.743], [5.612, 6.641, 6.488], [4.728, 7.887, 9.266], [2.316, 6.786, 9.345], [5.364, 5.053, 6.448], [9.973, 3.501, 12.195], [6.72, 5.658, 14.181], [6.166, 9.104, 7.312], [8.04, 3.655, 6.777], [6.438, 7.223, 14.213], [0.168, 5.248, 9.376], [9.011, 8.492, 9.009], [9.86, 1.13, 7.761], [10.444, 10.194, 10.731], [4.148, 0.47, 11.491], [0.693, 2.617, 9.546], [2.357, 2.89, 5.255], [9.188, 9.929, 9.716], [7.649, 7.824, 11.286], [6.804, 4.389, 5.967], [0.539, 2.481, 11.174], [1.598, 4.3, 7.264], [3.042, 8.385, 11.22], [5.981, 8.136, 6.004], [8.308, 1.403, 13.173], [1.528, 5.65, 5.053], [5.263, 1.035, 10.487], [9.491, 1.085, 6.174], [6.03, 3.715, 9.038], [8.904, 10.156, 5.722], [3.611, 9.394, 7.5], [0.962, 7.053, 5.735], [6.02, 4.99, 12.83], [10.382, 7.823, 9.565], [7.644, 7.978, 9.661], [1.112, 0.039, 9.606], [6.354, 4.816, 10.198], [7.319, 0.285, 12.532], [3.608, 7.227, 10.196], [8.875, 8.168, 7.448], [4.966, 9.235, 8.391], [0.256, 5.11, 7.767], [4.128, 5.93, 11.023], [9.512, 2.375, 13.597], [3.306, 9.262, 5.901], [0.842, 6.619, 9.946], [5.362, -0.014, 9.268], [8.444, 2.309, 5.954], [2.388, 6.13, 22.665], [2.404, -0.132, 19.163], [2.384, 0.881, 22.668], [0.958, 8.904, 14.417], [5.886, 8.571, 22.723], [7.775, 10.306, 17.22], [4.133, 0.921, 20.713], [0.344, 7.338, 16.866], [9.387, 4.759, 21.193], [4.136, 2.174, 22.297], [0.638, 7.423, 22.295], [9.616, 3.402, 16.957], [7.635, 7.424, 22.295], [7.635, 2.81, 17.085], [0.449, 6.055, 18.504], [9.462, -0.231, 19.121], [7.636, 0.923, 20.712], [0.637, 2.173, 22.296], [0.715, 1.025, 18.591], [2.387, 8.571, 22.727], [3.813, 0.109, 16.899], [0.638, 3.645, 20.907], [0.632, 0.922, 20.711], [2.387, 3.322, 22.725], [9.385, 6.128, 22.665], [7.634, 6.173, 20.71], [6.016, 7.283, 18.197], [4.444, 0.262, 14.984], [5.885, 6.13, 22.665], [9.387, 3.319, 22.718], [2.358, 5.168, 19.091], [2.389, 10.009, 21.198], [9.408, 9.05, 17.511], [5.886, 0.881, 22.668], [5.886, 4.76, 21.194], [2.607, 0.938, 14.42], [9.376, 4.899, 19.096], [7.732, 6.188, 18.48], [3.907, 1.174, 18.696], [7.636, 8.896, 20.907], [5.886, 10.01, 21.198], [9.387, 8.568, 22.718], [5.887, 3.321, 22.722], [7.596, 1.245, 18.513], [4.134, 6.171, 20.708], [0.472, 1.867, 16.604], [5.609, -0.35, 19.061], [2.316, 2.441, 18.495], [9.053, 7.913, 13.9], [4.136, 3.644, 20.908], [4.136, 7.422, 22.295], [5.566, 9.171, 15.837], [8.837, 5.367, 16.797], [7.637, 2.174, 22.296], [4.919, 8.885, 17.694], [5.705, 3.374, 16.68], [4.136, 8.894, 20.908], [0.886, 4.48, 17.281], [0.778, 0.252, 15.416], [4.276, 5.895, 18.566], [9.388, 10.009, 21.196], [0.64, 8.896, 20.909], [2.387, 4.759, 21.195], [7.636, 3.646, 20.906], [8.727, 6.616, 11.423], [6.088, 4.898, 18.962], [5.646, 2.134, 18.366], [9.251, 7.492, 18.839], [3.558, 9.095, 13.46], [9.387, 0.877, 22.668], [0.635, 6.17, 20.711], [3.914, 4.308, 17.303], [0.701, 9.952, 17.243], [9.843, 5.603, 12.632], [-0.433, 9.085, 13.638], [2.339, 3.956, 17.904], [3.769, 9.61, 12.027], [1.987, 7.927, 12.933], [9.376, 10.038, 15.142], [3.43, 7.526, 17.857], [6.655, 1.06, 11.31], [0.354, 1.496, 13.747], [6.369, 10.305, 13.766], [1.863, 1.725, 13.33], [6.227, 4.888, 15.485], [7.879, 9.303, 11.997], [8.139, 7.761, 16.443], [5.196, 2.01, 15.376], [0.633, 6.142, 14.055], [9.48, 2.215, 18.642], [7.372, 8.857, 14.944], [9.619, 6.656, 15.449]]}, "run_times": ["melt and quench of 2 cells with the learned potential PET-MAD, 64 runs (164 atoms): 2,167 to 7,486 s each on 4 vCPUs (AMD EPYC, Intel Xeon).", "r²SCAN relaxation, 128 runs (164 atoms): 135 to 988 s each on 16 vCPUs (AMD EPYC, Intel Xeon).", "HSE06 single point, 4 runs (164 atoms): 730 to 1,393 s each on 16 vCPUs (AMD EPYC, Intel Xeon)."]}